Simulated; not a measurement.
{"material": "P6₃/mmc NiSb(0001) on P-31c Ti₆O(0001)", "family": "joints between two conductors", "design": {"substrate": "Ti6O", "film": "NiSb", "fit": 1}, "method": "One abrupt interface between two stoichiometric slabs in vacuum, at 0 K, with the film strained to the substrate. Indices are on the axes of each space group's standard setting. Each crystal was relaxed beforehand in r²SCAN+rVV10 in VASP. The learned potential PET-MAD ranked its faces and endings, and with D3 chose the arrangement, and but for magnetic metals and some other magnets set the film's thinning and inner displacements and each slab's far face, which DFT holds as they are. r²SCAN+rVV10 in our DFT code (PAW, 480 eV, dipole correction) relaxed up to 6 Å on each side of the interface, and the same atoms of each slab alone, for up to three pairs of endings. The values are those of the pair with the highest work of separation less the cost of its two cuts, which is the potential's less what the bare slabs gain in DFT.", "check_against_measurements": {"summary": "The works were compared with published values for 30 pairs. The 6 pairs of solid elements, whose values rest on estimated surface energies, were 0.27 J/m² off (root mean square), but the 24 of a metal on a carbide, nitride or boride, mostly measured as liquid drops and then raised by 28% (the median by which the solid metals' calculated surface energies exceed their liquids' measured surface tensions), were 1.3 J/m² too high on average, and their differences hardly beat predicting none (1.15 against 1.26 J/m²). The work functions of 41 faces, nearly all of elements, were 0.31 eV off, and 0.11 eV too low on average. Works between other compounds, and the distance, are unchecked. About a fifth of the library was added after this comparison: most of its magnets, ordered alloys and semimetals, every crystal of over 24 atoms, and those with Pr, Nd or a noble gas.", "properties": {"work of separation": {"bar": "missed, with an error in a change of 1.18 J/m², against a bar of 0.45 and 1.44 for predicting no change", "least_change_taken_as_resolved": "1.45 J/m²"}, "contact potential": {"bar": "missed, with an error in a change of 0.41 eV, against a bar of 0.30 and 0.82 for predicting no change", "least_change_taken_as_resolved": "0.45 eV"}}}, "warnings": ["Nothing tests how far the two crystals would react in time, or whether this interface could be grown. Other faces, endings or oxygen contents can give very different values."], "caution": "Some of these results are doubtful; see the notes after them.", "substrate": {"formula": "Ti6O", "space_group": "P-31c", "lattice_lengths_A": [5.097, 5.097, 9.437], "face": "(0001)", "cells_in_the_ending": 1, "outer_planes_before_relaxing": "Ti₃, Ti₃ at 2.2 Å", "on_the_relaxed_bare_face": "each element's outermost atom lies at a depth of 0.0 Å for Ti and 3.4 Å for O", "bare_work_function_eV": 4.65}, "film": {"formula": "NiSb", "space_group": "P6_3/mmc", "lattice_lengths_A": [3.915, 3.915, 5.102], "face": "(0001)", "cells_in_the_ending": 1, "outer_planes_before_relaxing": "Ni, Sb at 1.3 Å, Ni at 2.6 Å", "on_the_relaxed_bare_face": "each element's outermost atom lies at a depth of 0.0 Å for Sb and 0.1 Å for Ni", "note": "The lattice lengths are the unstrained crystal's, and the bare levels the strained film's.", "bare_work_function_eV": 4.51}, "fit": "7 cells of NiSb(0001) on 4 of Ti₆O(0001), with [5-4-10] along [11-20], in 90.0 Å² and 154 atoms; the film is strained by −1.6% and −1.6% in the plane and +1.8% along its normal", "values": {"work_of_separation_J_per_m2": 3.65, "shortest_distance_across_A": 2.33, "contact_potential_eV": -0.14}, "standard_errors": {}, "definitions": {"work_of_separation_J_per_m2": "The energy to part the interface into two relaxed slabs, with the film still strained.", "shortest_distance_across_A": "The shortest distance between an atom of the substrate and one of the film.", "contact_potential_eV": "The film's work function less the substrate's, on the bare faces that join."}, "search": ["the learned potential PET-MAD, with D3's dispersion, relaxed 96 placings of 4 pairs of endings, and has a work of separation of 4.00 J/m² for this one", "Ti₆O ends, before relaxing and in one cell of its face, in Ti₃, Ti₃ at 2.2 Å", "NiSb ends, before relaxing and in one cell of its face, in Ni, Sb at 1.3 Å, Ni at 2.6 Å"], "other_endings": ["in the same DFT with NiSb ending in Sb, Ni at 1.3 Å, Sb at 2.6 Å, which ranks 0.98 J/m² behind: contact potential +0.17 eV and work of separation 2.78 J/m², with a bare work function of 4.82 eV for NiSb and Sb–Ti nearest across (its joined cell's furthest atom, of Ti, moved 0.31 Å)"], "bonding": "shortest distance across 2.33 Å (Ni–Ti, the film's atom first); contacts within 1.17 times their covalent radii and 0.7 Å of both atoms' shortest: Ni–Ti 24.4 per nm² at 2.33–3.10 Å, Sb–Ti 8.9 per nm² at 2.82–3.19 Å", "structure": {"cell_A": [[10.194, 0.0, 0.0], [-5.097, 8.829, 0.0], [0.0, 0.0, 40.32]], "symbols": "O Ti Ti Ti Ti Ti Ti O Ti Ti Ti Ti Ti Ti O Ti Ti Ti Ti Ti Ti O Ti Ti Ti Ti Ti Ti O Ti Ti Ti Ti Ti Ti O Ti Ti Ti Ti Ti Ti O Ti Ti Ti Ti Ti Ti O Ti Ti Ti Ti Ti Ti O Ti Ti Ti Ti Ti Ti O Ti Ti Ti Ti Ti Ti O Ti Ti Ti Ti Ti Ti O Ti Ti Ti Ti Ti Ti Sb Ni Sb Ni Sb Ni Sb Ni Sb Ni Sb Ni Sb Ni Sb Ni Sb Ni Sb Ni Sb Ni Sb Ni Sb Ni Sb Ni Sb Ni Sb Ni Sb Ni Sb Ni Sb Ni Sb Ni Sb Ni Sb Ni Sb Ni Sb Ni Sb Ni Sb Ni Sb Ni Sb Ni Sb Ni Sb Ni Sb Ni Sb Ni Sb Ni Sb Ni Sb Ni", "substrate_atoms": 84, "positions_from_the_learned_potential_A": [[2.54, 1.47, 7.2], [3.36, 2.89, 8.21], [3.37, 0.05, 8.21], [0.9, 1.46, 8.21], [-0.84, 1.48, 10.44], [-0.84, 4.4, 10.44], [1.68, 2.94, 10.43], [-0.0, 2.94, 11.65], [0.83, 1.48, 12.89], [0.85, 4.4, 12.89], [-1.68, 2.95, 12.89], [1.7, 2.94, 15.14], [1.7, 0.02, 15.15], [4.22, 1.46, 15.12], [2.54, 1.48, 16.35], [3.35, 2.97, 17.52], [3.42, 0.06, 17.59], [0.88, 1.45, 17.62], [9.42, 1.17, 19.93], [-0.88, 4.35, 19.85], [1.68, 2.98, 19.88], [-0.0, 5.88, 7.2], [0.82, 7.31, 8.21], [0.82, 4.46, 8.21], [-1.65, 5.88, 8.21], [-3.39, 5.9, 10.44], [-3.39, 8.81, 10.44], [-0.87, 7.35, 10.43], [-2.55, 7.36, 11.65], [-1.71, 5.9, 12.89], [-1.7, 8.81, 12.89], [-4.23, 7.36, 12.89], [-0.85, 7.34, 15.16], [-0.85, 4.45, 15.16], [1.67, 5.88, 15.15], [-0.03, 5.89, 16.39], [0.8, 7.36, 17.56], [0.82, 4.43, 17.59], [-1.68, 5.93, 17.71], [-3.36, 5.93, 20.21], [1.8, 0.03, 19.89], [-0.82, 7.68, 20.02], [7.64, 1.47, 7.2], [8.46, 2.89, 8.21], [8.47, 0.05, 8.21], [6.0, 1.46, 8.21], [4.25, 1.48, 10.44], [4.26, 4.4, 10.44], [6.78, 2.94, 10.43], [5.1, 2.94, 11.65], [5.93, 1.48, 12.89], [5.94, 4.4, 12.89], [3.42, 2.95, 12.89], [6.83, 2.95, 15.14], [6.81, 0.01, 15.13], [9.33, 1.49, 15.13], [7.66, 1.48, 16.33], [-1.65, 2.86, 17.62], [8.53, 0.01, 17.5], [5.98, 1.56, 17.5], [4.38, 1.67, 19.67], [4.21, 4.44, 19.79], [6.94, 2.9, 19.91], [5.09, 5.88, 7.2], [5.91, 7.31, 8.21], [5.92, 4.46, 8.21], [3.45, 5.88, 8.21], [1.7, 5.9, 10.44], [1.71, 8.81, 10.44], [4.23, 7.35, 10.43], [2.55, 7.36, 11.65], [3.38, 5.9, 12.89], [3.39, 8.81, 12.89], [0.87, 7.36, 12.89], [4.29, 7.34, 15.14], [4.29, 4.42, 15.15], [6.79, 5.88, 15.17], [5.12, 5.88, 16.38], [-4.22, 7.31, 17.63], [5.99, 4.47, 17.7], [3.37, 5.88, 17.51], [1.52, 5.96, 19.83], [6.84, 0.06, 19.62], [4.17, 7.19, 19.7], [1.02, 6.73, 33.12], [6.85, 0.01, 31.85], [-0.43, 8.41, 30.64], [6.85, 0.0, 29.28], [1.02, 6.73, 28.02], [6.85, 0.0, 26.72], [-0.41, 8.41, 25.39], [1.77, 8.74, 24.05], [1.01, 6.52, 22.83], [2.7, 7.81, 21.55], [1.75, 2.95, 33.12], [2.48, 5.05, 31.85], [0.29, 4.63, 30.64], [2.48, 5.05, 29.28], [1.75, 2.95, 28.02], [2.48, 5.05, 26.72], [0.29, 4.65, 25.45], [2.52, 5.02, 24.21], [1.76, 2.93, 22.83], [2.68, 4.93, 21.66], [-1.89, 4.21, 33.12], [-1.16, 6.31, 31.85], [-3.35, 5.89, 30.64], [-1.16, 6.31, 29.28], [-1.89, 4.21, 28.02], [-1.16, 6.31, 26.72], [-3.34, 5.9, 25.47], [-1.2, 6.29, 24.18], [7.83, 4.08, 22.5], [-1.08, 6.02, 21.67], [-2.62, 7.99, 33.12], [3.21, 1.27, 31.85], [1.02, 0.85, 30.64], [3.2, 1.27, 29.28], [-2.62, 7.99, 28.02], [3.2, 1.27, 26.72], [1.02, 0.87, 25.49], [3.14, 1.19, 24.19], [-2.55, 7.92, 22.65], [3.23, 1.3, 21.69], [9.03, 0.43, 33.12], [-0.44, 2.53, 31.85], [7.58, 2.11, 30.64], [-0.44, 2.53, 29.28], [9.03, 0.43, 28.02], [-0.44, 2.53, 26.72], [7.52, 2.09, 25.38], [-0.44, 2.61, 24.22], [9.12, 0.57, 22.94], [-0.47, 2.75, 21.69], [5.39, 1.69, 33.12], [6.12, 3.79, 31.85], [3.93, 3.37, 30.64], [6.12, 3.79, 29.28], [5.39, 1.69, 28.02], [6.12, 3.79, 26.72], [3.95, 3.31, 25.4], [6.08, 3.85, 24.23], [5.72, 1.0, 22.08], [5.34, 3.43, 21.75], [4.66, 5.47, 33.12], [5.39, 7.57, 31.85], [3.21, 7.15, 30.64], [5.39, 7.57, 29.28], [4.66, 5.47, 28.02], [5.39, 7.57, 26.72], [3.22, 7.16, 25.44], [5.48, 7.63, 24.2], [4.75, 5.62, 22.78], [5.35, 7.79, 21.64]], "relaxed_positions_A": [[2.54, 1.47, 7.2], [3.36, 2.89, 8.21], [3.37, 0.05, 8.21], [0.9, 1.46, 8.21], [-0.84, 1.48, 10.44], [-0.84, 4.4, 10.44], [1.68, 2.94, 10.43], [-0.0, 2.94, 11.65], [0.83, 1.48, 12.89], [0.85, 4.4, 12.89], [-1.68, 2.95, 12.89], [1.72, 2.94, 15.13], [1.7, 0.03, 15.14], [4.23, 1.45, 15.12], [2.55, 1.48, 16.36], [3.36, 2.98, 17.55], [3.45, 0.08, 17.62], [0.9, 1.45, 17.64], [9.44, 1.22, 19.84], [-0.78, 4.31, 19.92], [1.73, 2.94, 19.9], [-0.0, 5.88, 7.2], [0.82, 7.31, 8.21], [0.82, 4.46, 8.21], [-1.65, 5.88, 8.21], [-3.39, 5.9, 10.44], [-3.39, 8.81, 10.44], [-0.87, 7.35, 10.43], [-2.55, 7.36, 11.65], [-1.71, 5.9, 12.89], [-1.7, 8.81, 12.89], [-4.23, 7.36, 12.89], [-0.86, 7.34, 15.15], [-0.86, 4.46, 15.15], [1.68, 5.88, 15.14], [-0.03, 5.89, 16.4], [0.83, 7.38, 17.55], [0.83, 4.42, 17.6], [-1.64, 5.96, 17.8], [-3.41, 5.87, 20.23], [1.81, -0.01, 19.91], [-0.68, 7.77, 20.01], [7.64, 1.47, 7.2], [8.46, 2.89, 8.21], [8.47, 0.05, 8.21], [6.0, 1.46, 8.21], [4.25, 1.48, 10.44], [4.26, 4.4, 10.44], [6.78, 2.94, 10.43], [5.1, 2.94, 11.65], [5.93, 1.48, 12.89], [5.94, 4.4, 12.89], [3.42, 2.95, 12.89], [6.83, 2.95, 15.11], [6.81, 0.03, 15.11], [9.35, 1.51, 15.11], [7.68, 1.5, 16.32], [-1.64, 2.88, 17.64], [8.54, 0.02, 17.48], [6.0, 1.58, 17.51], [4.4, 1.72, 19.7], [4.18, 4.5, 19.8], [6.99, 2.93, 19.88], [5.09, 5.88, 7.2], [5.91, 7.31, 8.21], [5.92, 4.46, 8.21], [3.45, 5.88, 8.21], [1.7, 5.9, 10.44], [1.71, 8.81, 10.44], [4.23, 7.35, 10.43], [2.55, 7.36, 11.65], [3.38, 5.9, 12.89], [3.39, 8.81, 12.89], [0.87, 7.36, 12.89], [4.3, 7.34, 15.13], [4.3, 4.42, 15.13], [6.81, 5.89, 15.16], [5.14, 5.88, 16.38], [-4.2, 7.31, 17.66], [6.0, 4.48, 17.72], [3.39, 5.88, 17.51], [1.57, 5.98, 19.74], [6.86, 0.1, 19.62], [4.14, 7.27, 19.65], [0.97, 6.68, 33.14], [6.8, -0.05, 31.87], [-0.48, 8.36, 30.66], [6.8, -0.05, 29.31], [0.97, 6.67, 28.04], [6.8, -0.05, 26.74], [-0.47, 8.34, 25.39], [1.71, 8.69, 24.05], [0.86, 6.49, 22.75], [2.6, 7.78, 21.51], [1.7, 2.89, 33.14], [2.43, 4.99, 31.87], [0.25, 4.57, 30.66], [2.43, 4.99, 29.31], [1.7, 2.89, 28.04], [2.43, 4.99, 26.74], [0.21, 4.59, 25.44], [2.42, 5.0, 24.21], [1.71, 2.88, 22.86], [2.51, 4.89, 21.64], [-1.94, 4.15, 33.14], [-1.21, 6.26, 31.87], [-3.4, 5.83, 30.66], [-1.21, 6.25, 29.31], [-1.94, 4.15, 28.04], [-1.21, 6.25, 26.74], [-3.4, 5.83, 25.48], [-1.3, 6.22, 24.14], [7.93, 4.07, 22.55], [-1.3, 6.14, 21.58], [-2.67, 7.94, 33.14], [3.16, 1.21, 31.87], [0.97, 0.79, 30.66], [3.16, 1.21, 29.31], [-2.67, 7.93, 28.04], [3.16, 1.21, 26.74], [0.96, 0.79, 25.49], [3.11, 1.15, 24.21], [-2.66, 7.94, 22.7], [3.18, 1.27, 21.67], [8.98, 0.37, 33.14], [-0.48, 2.47, 31.87], [7.53, 2.05, 30.66], [-0.48, 2.47, 29.31], [8.98, 0.37, 28.04], [-0.48, 2.47, 26.74], [7.48, 2.02, 25.4], [-0.49, 2.51, 24.23], [9.08, 0.48, 22.9], [-0.45, 2.62, 21.69], [5.34, 1.63, 33.14], [6.07, 3.73, 31.87], [3.89, 3.31, 30.66], [6.07, 3.73, 29.31], [5.34, 1.63, 28.04], [6.07, 3.73, 26.74], [3.9, 3.27, 25.4], [6.07, 3.79, 24.2], [5.66, 1.03, 22.13], [5.52, 3.47, 21.72], [4.61, 5.41, 33.14], [5.34, 7.52, 31.87], [3.16, 7.09, 30.66], [5.34, 7.51, 29.31], [4.61, 5.41, 28.04], [5.34, 7.51, 26.74], [3.16, 7.1, 25.45], [5.4, 7.54, 24.21], [4.63, 5.51, 22.79], [5.27, 7.64, 21.65]], "largest_force_eV_per_A": 0.074}, "notes_on_the_results": {"warnings": ["The joined cell has rearranged, moving an atom of Ni in NiSb by 1.3 Å, and another search could end elsewhere.", "Alone, the slab of NiSb has rearranged, moving an atom of Ni by 2.7 Å. Its bare levels are that slab's, and the work is measured against it."]}, "run_times": ["structure search with the learned potential PET-MAD and D3 (154 atoms): 508 s on 16 vCPUs (AMD EPYC).", "r²SCAN+rVV10 relaxation of a slab in our DFT code, 5 runs (70 to 154 atoms): 90 to 590 s each on 16 vCPUs (AMD EPYC).", "r²SCAN+rVV10 single point of a slab in our DFT code, 5 runs (70 to 154 atoms): 55 to 697 s each on 16 vCPUs (AMD EPYC, Intel Xeon)."]}